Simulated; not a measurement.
{"series": "the step X–H + H′₂ → X–H′ + HH′ (X is the site's own atom), at the dangling bonds in a stack of nitrided SiO₂ on the polar faces of 4H-SiC", "what_changes": "the site", "about": "These values are gathered from the members' own records, and the series may have further members that aren't given here. A pair of members is compared in the methods that have both. The methods disagree on it if two put it in opposite orders, each by more than any stated margin, and it's otherwise too close to tell if one is within that margin. Signs are counted likewise. A percentage is null where the mean size is within the margin. Agreement between methods doesn't show that they're right.", "quantities": [{"quantity": "the barrier from the start, in eV", "methods_and_checks": ["Plane-wave PAW DFT, with waves that fade out about a cutoff of 510 eV and end at 561, the one k-point (¼, ¼, ¼) and 0.01 eV of Gaussian smearing. A learned potential proposed each route, and r²SCAN and HSE06 each relaxed its ends and its elastic band, unless a member's note says otherwise. The other hybrids are single points on HSE06's path, and the other functionals on r²SCAN's. Each member has its own lowest route, so the partner atoms can differ, as well as what the series changes. A route has a start and an end. Each is this route's own local minimum, with the reactants or the products side by side, and their lowest form can lie well under it. Against 10 measured activation energies of H₂'s reaction with dangling bonds and of the H's loss, with zero-point terms, HSE06 was 0.35 eV off on average (16% of their size). That missed our marks, but beat predicting no change between like cases. The others' mean misses were: HISS 0.36 eV (17%), r²SCAN 0.39 eV (18%). At the Si and Ge of a channel, its barriers counted from H₂ in the gas were on average 0.33 eV too low (21%), and its energies to free an H atom 0.48 eV too high (18%). Some of the measured barriers count from H₂ dissolved in the oxide, which could move that first error by 0.1 eV (6%) either way. Those are all in Si, SiGe, SiC or SiO₂, and no other material's, passivant's or step's energy was checked."], "members": [{"member": "a dangling bond on C, backed by three Si, at H184, 0.9 Å into the 4H-SiC from interface 2, the C face, (000-1), of 4H-SiC under nitrided SiO₂", "HSE06": 2.54, "HISS": 2.75, "r²SCAN": 2.48, "r²SCAN+rVV10": 2.44, "RPBE": 2.33}, {"member": "a dangling bond on Si, backed by three C, at H183, 0.7 Å into the 4H-SiC from interface 1, the Si face, (0001), of 4H-SiC under nitrided SiO₂", "HSE06": 2.42, "HISS": 2.61, "r²SCAN": 2.43, "r²SCAN+rVV10": 2.43, "RPBE": 2.31}], "agreement": {"margin": 0.05, "all methods": {"on_each_member's_sign": {"agree": 2, "disagree": 0}, "on_each_pair's_order": {"agree": 0, "disagree": 0, "too_close_to_tell": 1}}, "HISS against HSE06": {"on_each_member's_sign": {"agree": 2, "disagree": 0}, "on_each_pair's_order": {"agree": 1, "disagree": 0}, "mean_difference": 0.2, "mean_absolute_difference_as_percent_of_the_mean_size": 8.1, "mean_absolute_difference_in_changes_between_members_as_percent_of_their_mean_size": 16.7}, "r²SCAN against HSE06": {"on_each_member's_sign": {"agree": 2, "disagree": 0}, "on_each_pair's_order": {"agree": 0, "disagree": 0, "too_close_to_tell": 1}, "mean_difference": -0.025, "mean_absolute_difference_as_percent_of_the_mean_size": 1.4, "mean_absolute_difference_in_changes_between_members_as_percent_of_their_mean_size": 58.3}, "r²SCAN+rVV10 against HSE06": {"on_each_member's_sign": {"agree": 2, "disagree": 0}, "on_each_pair's_order": {"agree": 0, "disagree": 0, "too_close_to_tell": 1}, "mean_difference": -0.045, "mean_absolute_difference_as_percent_of_the_mean_size": 2.2, "mean_absolute_difference_in_changes_between_members_as_percent_of_their_mean_size": 91.7}, "RPBE against HSE06": {"on_each_member's_sign": {"agree": 2, "disagree": 0}, "on_each_pair's_order": {"agree": 0, "disagree": 0, "too_close_to_tell": 1}, "mean_difference": -0.16, "mean_absolute_difference_as_percent_of_the_mean_size": 6.5, "mean_absolute_difference_in_changes_between_members_as_percent_of_their_mean_size": 83.3}}}, {"quantity": "the reverse barrier, in eV", "methods_and_checks": ["Plane-wave PAW DFT, with waves that fade out about a cutoff of 510 eV and end at 561, the one k-point (¼, ¼, ¼) and 0.01 eV of Gaussian smearing. A learned potential proposed each route, and r²SCAN and HSE06 each relaxed its ends and its elastic band, unless a member's note says otherwise. The other hybrids are single points on HSE06's path, and the other functionals on r²SCAN's. Each member has its own lowest route, so the partner atoms can differ, as well as what the series changes. A route has a start and an end. Each is this route's own local minimum, with the reactants or the products side by side, and their lowest form can lie well under it. Against 10 measured activation energies of H₂'s reaction with dangling bonds and of the H's loss, with zero-point terms, HSE06 was 0.35 eV off on average (16% of their size). That missed our marks, but beat predicting no change between like cases. The others' mean misses were: HISS 0.36 eV (17%), r²SCAN 0.39 eV (18%). At the Si and Ge of a channel, its barriers counted from H₂ in the gas were on average 0.33 eV too low (21%), and its energies to free an H atom 0.48 eV too high (18%). Some of the measured barriers count from H₂ dissolved in the oxide, which could move that first error by 0.1 eV (6%) either way. Those are all in Si, SiGe, SiC or SiO₂, and no other material's, passivant's or step's energy was checked."], "members": [{"member": "a dangling bond on C, backed by three Si, at H184, 0.9 Å into the 4H-SiC from interface 2, the C face, (000-1), of 4H-SiC under nitrided SiO₂", "HSE06": 2.54, "HISS": 2.75, "r²SCAN": 2.48, "r²SCAN+rVV10": 2.45, "RPBE": 2.33}, {"member": "a dangling bond on Si, backed by three C, at H183, 0.7 Å into the 4H-SiC from interface 1, the Si face, (0001), of 4H-SiC under nitrided SiO₂", "HSE06": 2.42, "HISS": 2.61, "r²SCAN": 2.43, "r²SCAN+rVV10": 2.43, "RPBE": 2.31}], "agreement": {"margin": 0.05, "all methods": {"on_each_member's_sign": {"agree": 2, "disagree": 0}, "on_each_pair's_order": {"agree": 0, "disagree": 0, "too_close_to_tell": 1}}, "HISS against HSE06": {"on_each_member's_sign": {"agree": 2, "disagree": 0}, "on_each_pair's_order": {"agree": 1, "disagree": 0}, "mean_difference": 0.2, "mean_absolute_difference_as_percent_of_the_mean_size": 8.1, "mean_absolute_difference_in_changes_between_members_as_percent_of_their_mean_size": 16.7}, "r²SCAN against HSE06": {"on_each_member's_sign": {"agree": 2, "disagree": 0}, "on_each_pair's_order": {"agree": 0, "disagree": 0, "too_close_to_tell": 1}, "mean_difference": -0.025, "mean_absolute_difference_as_percent_of_the_mean_size": 1.4, "mean_absolute_difference_in_changes_between_members_as_percent_of_their_mean_size": 58.3}, "r²SCAN+rVV10 against HSE06": {"on_each_member's_sign": {"agree": 2, "disagree": 0}, "on_each_pair's_order": {"agree": 0, "disagree": 0, "too_close_to_tell": 1}, "mean_difference": -0.04, "mean_absolute_difference_as_percent_of_the_mean_size": 2.0, "mean_absolute_difference_in_changes_between_members_as_percent_of_their_mean_size": 83.3}, "RPBE against HSE06": {"on_each_member's_sign": {"agree": 2, "disagree": 0}, "on_each_pair's_order": {"agree": 0, "disagree": 0, "too_close_to_tell": 1}, "mean_difference": -0.16, "mean_absolute_difference_as_percent_of_the_mean_size": 6.5, "mean_absolute_difference_in_changes_between_members_as_percent_of_their_mean_size": 83.3}}}, {"quantity": "the reaction energy, in eV", "methods_and_checks": ["Plane-wave PAW DFT, with waves that fade out about a cutoff of 510 eV and end at 561, the one k-point (¼, ¼, ¼) and 0.01 eV of Gaussian smearing. A learned potential proposed each route, and r²SCAN and HSE06 each relaxed its ends and its elastic band, unless a member's note says otherwise. The other hybrids are single points on HSE06's path, and the other functionals on r²SCAN's. Each member has its own lowest route, so the partner atoms can differ, as well as what the series changes. A route has a start and an end. Each is this route's own local minimum, with the reactants or the products side by side, and their lowest form can lie well under it. Against 10 measured activation energies of H₂'s reaction with dangling bonds and of the H's loss, with zero-point terms, HSE06 was 0.35 eV off on average (16% of their size). That missed our marks, but beat predicting no change between like cases. The others' mean misses were: HISS 0.36 eV (17%), r²SCAN 0.39 eV (18%). At the Si and Ge of a channel, its barriers counted from H₂ in the gas were on average 0.33 eV too low (21%), and its energies to free an H atom 0.48 eV too high (18%). Some of the measured barriers count from H₂ dissolved in the oxide, which could move that first error by 0.1 eV (6%) either way. Those are all in Si, SiGe, SiC or SiO₂, and no other material's, passivant's or step's energy was checked."], "members": [{"member": "a dangling bond on C, backed by three Si, at H184, 0.9 Å into the 4H-SiC from interface 2, the C face, (000-1), of 4H-SiC under nitrided SiO₂", "HSE06": 0.0, "HISS": 0.0, "r²SCAN": 0.0, "r²SCAN+rVV10": 0.0, "RPBE": 0.0}, {"member": "a dangling bond on Si, backed by three C, at H183, 0.7 Å into the 4H-SiC from interface 1, the Si face, (0001), of 4H-SiC under nitrided SiO₂", "HSE06": 0.0, "HISS": 0.0, "r²SCAN": 0.0, "r²SCAN+rVV10": 0.0, "RPBE": 0.0}], "agreement": {"margin": 0.05, "all methods": {"on_each_member's_sign": {"agree": 0, "disagree": 0, "too_close_to_tell": 2}, "on_each_pair's_order": {"agree": 0, "disagree": 0, "too_close_to_tell": 1}}, "HISS against HSE06": {"on_each_member's_sign": {"agree": 0, "disagree": 0, "too_close_to_tell": 2}, "on_each_pair's_order": {"agree": 0, "disagree": 0, "too_close_to_tell": 1}, "mean_difference": 0.0, "mean_absolute_difference_as_percent_of_the_mean_size": null, "mean_absolute_difference_in_changes_between_members_as_percent_of_their_mean_size": null}, "r²SCAN against HSE06": {"on_each_member's_sign": {"agree": 0, "disagree": 0, "too_close_to_tell": 2}, "on_each_pair's_order": {"agree": 0, "disagree": 0, "too_close_to_tell": 1}, "mean_difference": 0.0, "mean_absolute_difference_as_percent_of_the_mean_size": null, "mean_absolute_difference_in_changes_between_members_as_percent_of_their_mean_size": null}, "r²SCAN+rVV10 against HSE06": {"on_each_member's_sign": {"agree": 0, "disagree": 0, "too_close_to_tell": 2}, "on_each_pair's_order": {"agree": 0, "disagree": 0, "too_close_to_tell": 1}, "mean_difference": 0.0, "mean_absolute_difference_as_percent_of_the_mean_size": null, "mean_absolute_difference_in_changes_between_members_as_percent_of_their_mean_size": null}, "RPBE against HSE06": {"on_each_member's_sign": {"agree": 0, "disagree": 0, "too_close_to_tell": 2}, "on_each_pair's_order": {"agree": 0, "disagree": 0, "too_close_to_tell": 1}, "mean_difference": 0.0, "mean_absolute_difference_as_percent_of_the_mean_size": null, "mean_absolute_difference_in_changes_between_members_as_percent_of_their_mean_size": null}}}, {"quantity": "the top's height over the separated reactants, with the site neutral, any molecule in the gas and any carrier at the band edge of 4H-SiC, in eV", "methods_and_checks": ["Plane-wave PAW DFT, with waves that fade out about a cutoff of 510 eV and end at 561, the one k-point (¼, ¼, ¼) and 0.01 eV of Gaussian smearing. A learned potential proposed each route, and r²SCAN and HSE06 each relaxed its ends and its elastic band, unless a member's note says otherwise. The other hybrids are single points on HSE06's path, and the other functionals on r²SCAN's. Each member has its own lowest route, so the partner atoms can differ, as well as what the series changes. A route has a start and an end. Each is this route's own local minimum, with the reactants or the products side by side, and their lowest form can lie well under it. Against 10 measured activation energies of H₂'s reaction with dangling bonds and of the H's loss, with zero-point terms, HSE06 was 0.35 eV off on average (16% of their size). That missed our marks, but beat predicting no change between like cases. The others' mean misses were: HISS 0.36 eV (17%), r²SCAN 0.39 eV (18%). At the Si and Ge of a channel, its barriers counted from H₂ in the gas were on average 0.33 eV too low (21%), and its energies to free an H atom 0.48 eV too high (18%). Some of the measured barriers count from H₂ dissolved in the oxide, which could move that first error by 0.1 eV (6%) either way. Those are all in Si, SiGe, SiC or SiO₂, and no other material's, passivant's or step's energy was checked."], "members": [{"member": "a dangling bond on C, backed by three Si, at H184, 0.9 Å into the 4H-SiC from interface 2, the C face, (000-1), of 4H-SiC under nitrided SiO₂", "HSE06": 3.59, "HISS": 3.69, "r²SCAN": 3.5, "r²SCAN+rVV10": 3.37, "RPBE": 3.85}, {"member": "a dangling bond on Si, backed by three C, at H183, 0.7 Å into the 4H-SiC from interface 1, the Si face, (0001), of 4H-SiC under nitrided SiO₂", "HSE06": 2.79, "HISS": 2.93, "r²SCAN": 2.72, "r²SCAN+rVV10": 2.61, "RPBE": 2.97}], "agreement": {"margin": 0.05, "all methods": {"on_each_member's_sign": {"agree": 2, "disagree": 0}, "on_each_pair's_order": {"agree": 1, "disagree": 0}}, "HISS against HSE06": {"on_each_member's_sign": {"agree": 2, "disagree": 0}, "on_each_pair's_order": {"agree": 1, "disagree": 0}, "mean_difference": 0.12, "mean_absolute_difference_as_percent_of_the_mean_size": 3.8, "mean_absolute_difference_in_changes_between_members_as_percent_of_their_mean_size": 5.0}, "r²SCAN against HSE06": {"on_each_member's_sign": {"agree": 2, "disagree": 0}, "on_each_pair's_order": {"agree": 1, "disagree": 0}, "mean_difference": -0.08, "mean_absolute_difference_as_percent_of_the_mean_size": 2.5, "mean_absolute_difference_in_changes_between_members_as_percent_of_their_mean_size": 2.5}, "r²SCAN+rVV10 against HSE06": {"on_each_member's_sign": {"agree": 2, "disagree": 0}, "on_each_pair's_order": {"agree": 1, "disagree": 0}, "mean_difference": -0.2, "mean_absolute_difference_as_percent_of_the_mean_size": 6.3, "mean_absolute_difference_in_changes_between_members_as_percent_of_their_mean_size": 5.0}, "RPBE against HSE06": {"on_each_member's_sign": {"agree": 2, "disagree": 0}, "on_each_pair's_order": {"agree": 1, "disagree": 0}, "mean_difference": 0.22, "mean_absolute_difference_as_percent_of_the_mean_size": 6.9, "mean_absolute_difference_in_changes_between_members_as_percent_of_their_mean_size": 10.0}}}]}